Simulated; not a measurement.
{"formula": "Mn3Pd12Pt", "space_group": "P4/mmm", "property": "electric field gradients and quadrupole couplings", "method": {"name": "r²SCAN", "program": "our DFT code", "known_error": "These runs use our DFT code's usual PAW data, as the ground state did."}, "notes": ["The gradients are for atoms at rest. Vzz is the tensor's principal value of largest size. A coupling is the size of eQVzz/h, for the isotope's tabulated quadrupole moment Q (Stone, IAEA, INDC(NDS)-0833, 2021). A site's number counts its element's sites in the structure's order.", "Spin–orbit coupling is left out, which can move the gradients at and beside Pt. In our tests it moved some heavy elements' by next to nothing, and Bi's in Bi₂Se₃ by over half.", "We haven't compared a gradient at Pt with measurement, so the known error doesn't cover it.", "The gradients are those of the magnetic state, whose order, uneven filling of the orbitals or slight distortion can give a site a gradient or an asymmetry that the structure's symmetry forbids. Where it makes a site's atoms differ, the largest is given. An NQR line leaves out the hyperfine field of that order, which would split it.", "The remaining notes are on the crystal's structure and ground state.", "r²SCAN can give a metal moments that are too large, or that the real one lacks, and can choose the wrong order."], "caution": "Some of these results are doubtful; see the notes after them.", "structure": {"cell": {"a": 3.896, "c": 15.709}, "sites": [["Mn", "1a", 0, 0, 0], ["Mn", "2g", 0, 0, 0.2488], ["Pd", "1c", 0.5, 0.5, 0], ["Pd", "1d", 0.5, 0.5, 0.5], ["Pd", "2h", 0.5, 0.5, 0.2487], ["Pd", "4i", 0, 0.5, 0.1245], ["Pd", "4i", 0, 0.5, 0.3728], ["Pt", "1b", 0, 0, 0.5]], "relaxed_in": "r²SCAN", "starting_structure": "a calculated one from the Alexandria database"}, "values": {"sites": {"Mn1": {"Vzz_1e21_V_per_m2": -0.03}, "Mn2": {"Vzz_1e21_V_per_m2": -0.06, "asymmetry": 0.0, "isotope": "55Mn", "quadrupole_coupling_size_MHz": 0.5, "highest_NQR_line_MHz": 0.15}, "Pd1": {"Vzz_1e21_V_per_m2": -2.84, "asymmetry": 0.0, "isotope": "105Pd", "quadrupole_coupling_size_MHz": 45.4, "highest_NQR_line_MHz": 13.6}, "Pd2": {"Vzz_1e21_V_per_m2": -1.58, "asymmetry": 0.0, "isotope": "105Pd", "quadrupole_coupling_size_MHz": 25.2, "highest_NQR_line_MHz": 7.55}, "Pd3": {"Vzz_1e21_V_per_m2": -2.1, "asymmetry": 0.0, "isotope": "105Pd", "quadrupole_coupling_size_MHz": 33.5, "highest_NQR_line_MHz": 10.1}, "Pd4": {"Vzz_1e21_V_per_m2": -2.6, "asymmetry": 0.12, "isotope": "105Pd", "quadrupole_coupling_size_MHz": 41.5, "highest_NQR_line_MHz": 12.4}, "Pd5": {"Vzz_1e21_V_per_m2": -0.39, "asymmetry": 0.64, "isotope": "105Pd", "quadrupole_coupling_size_MHz": 6.16, "highest_NQR_line_MHz": 1.73}, "Pt": {"Vzz_1e21_V_per_m2": -5.53, "asymmetry": 0.0, "Vzz_axis": "along c"}}}, "ground_state": {"method": "r²SCAN", "program": "our DFT code", "energy_above_hull_meV_per_atom": 21, "magnetic_order": "ferromagnetic"}, "notes_on_the_results": {"notes": ["By Löwdin's projections in our DFT code, Pt's d orbitals hold 9.05 electrons, and dxy + dx²−y² − (dxz + dyz)/2 − dz² is −0.07, with z along the axis of Vzz. These counts move charge from anions to cations, so they compare only between sites with like neighbours, and to about 0.03 electron. A positive imbalance makes Vzz more positive, but uneven p orbitals, which aren't counted, often outweigh it.", "The gradient at Pd1, Pd2, Pd3, Pd4, Pd5 and Pt is what is left of large parts that cancel. In our repeats of gradients over 0.3 × 10²¹ V/m² that passed our other checks, our DFT code's and VASP's sizes differed by over a quarter at 3 of 36 sites of Pd.", "At Mn1, Mn2, Pd1, Pd2, Pd3, Pd4 and Pd5, a coarser mesh of k-points may change the gradient by up to a quarter, or by 0.04 × 10²¹ V/m² where it is small.", "At Mn1 the asymmetry comes out as 0.00, and 55Mn's coupling and highest NQR line as 0.269 and 0.081 MHz. Only Vzz is given as a value, and it shows only that the gradient is near zero, since in a metal so small a one may be mostly the k-mesh's noise."]}, "run_times": {"this_property": ["Our DFT code, r²SCAN single point with electric field gradients (16 atoms, 768 k-points, spin-polarised): 1.8 min on 16 vCPUs (Intel Xeon).", "Our DFT code, r²SCAN single point with electric field gradients on a coarser k-mesh as a check (16 atoms, 392 k-points, spin-polarised): 5.3 min on 4 vCPUs (Intel Xeon).", "Our DFT code, r²SCAN single point (16 atoms, 1,152 k-points, spin-polarised): 1.8 min on 16 vCPUs (AMD EPYC).", "Together these used 78 vCPU-minutes."]}}